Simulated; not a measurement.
{"property": "capture of carriers at a defect's level", "host": "germanium", "formula": "Ge", "space_group": "Fd-3m", "defect": "Hg on a site of Ge", "symbol": "Hg_Ge", "level": "(0/-1)", "series": ["Capture at the levels of Hg_Ge in germanium", "Capture at the (0/-1) level of Hg_Ge in germanium, alone and with a neighbouring defect", "Capture at the (0/-1) level of defects on a site of Ge in germanium", "Capture at the (0/-1) level of Hg on a group-IV site, in several hosts"], "method": "Every value is calculated by DFT, and not measured, in our plane-wave PAW DFT code. Each is under its method's name: the screened hybrid HSE06; DD-r²SCAN, which is r²SCAN with a share of 1/ε∞ = 0.065 of unscreened exact exchange; the middle-range hybrid HISS; or plain r²SCAN, whose gap is too narrow. The cell has 216 sites, on the measured lattice (at 298 K, doi:10.1107/S0021889875010965), with a shifted 2×2×2 k-mesh and smooth cutoffs centred on 360 eV (HSE06 and HISS) and 390 eV (DD-r²SCAN and r²SCAN). The defect's runs and the band edges take large frozen cores for Ge. Each charge's start came from a search of many sites, shapes and spins in r²SCAN and HSE06. HSE06 relaxed those starts. To find two states that a downhill path joins, one charge's structure is then given the other charge and relaxed. Each method relaxed both states at those spins, and followed each along the line through the minima, with closed shells kept unpolarised. Lower electronic states were searched for at both minima's structures, and not at the other points. The points take a looser SCF tolerance than the default, which moved a test's energy by under 0.2 meV. Where the carrier leaves its orbital on the defect, the difference of the two curves is extended as a straight line. Levels have Kumagai and Oba's correction (Phys. Rev. B 89, 195205), and count from that method's own band edges. Cross-sections follow Alkauskas, Yan and Van de Walle (Phys. Rev. B 90, 075202), on each method's anharmonic curves. All take HSE06's electron–phonon coupling with the bands within 26 meV of the edge, uncorrected for the cell's charge, and a point charge's Sommerfeld factor at HSE06's harmonic mean mass. That analysis is by our own code. There is no spin–orbit coupling, dispersion term, vibrational entropy or narrowing of the gap by vibrations.", "lab_check": {"result": "This kind missed most of the marks that were set before it was compared with measurements. Only its levels passed. The figures are HSE06's, mostly for Si, Ge and GaN, and no gate oxide or silicon nitride was checked.", "levels": "Passed in HSE06 and DD-r²SCAN, and missed in the other two. 55 of 57 were found, and missed by 0.13 eV on average (10% of the gap), and by up to 0.67. DD-r²SCAN's missed by 0.13, HISS's by 0.18 and r²SCAN's by 0.28. Differences within a host missed by 0.14 eV, which is 90% of their mean size, though those over 0.2 eV had the right sign in 93% of pairs. The only three in oxides (Ga₂O₃ and ZnO) were all about 0.4 eV too shallow (34 to 71% of their depth). HSE06's gaps of GaN and AlN are 8% too narrow, and the other hybrids' 5 to 16% too wide. Oxides' gaps may be further off.", "relaxation_energies": "Missed. 20 were too large by 0.17 eV on average (53% of the measured mean), as an offset and not a factor, and the other hybrids' were larger still. In GaN about 0.07 eV of that comes from how the measured ones are defined. Changes within a host were good to 28%, and those over 0.1 eV had the right sign in 96% of pairs. Ten phonon energies were 37% too low, largely as they leave out the ions beyond the cell.", "light": "Missed. All 16 energies were too low, by 0.45 eV on average (17%; DD-r²SCAN's missed by 12% and HISS's by 11%) and by up to 1.3 in ZnO, though changes over 0.2 eV within a host all had the right sign. Ten widths in GaN were within 11% on average, but their order was unreliable.", "cross_sections": "Missed badly. 30 of 44 got a value. The 16 that release under three times their relaxation energy were off by a median factor of 10, and by up to 10⁵. The other 14 were off by a median factor of about 6,000, and by up to 10¹⁰ or more, nearly all too low, as were all 7 at attractive centres.", "barriers": "Missed. The cross-sections' own had a value for only 11, which missed by 0.02 eV on average, or as much as their size. Of the 16 classical barriers on the curves, 8 were under 0.1 eV, and the rest were 0.12 to 2.3 eV. So a high barrier or a small cross-section here doesn't show that the real capture is slow."}, "known_error": "A random sample, of 69 levels of 25 defects, was repeated in HSE06 in a cell about twice as large, at one k-point. In gaps over 2 eV the levels moved by 0.3% of the gap on average, the relaxation energies by 1.5% of their mean and the barriers by 5% of theirs. In narrower gaps those were 1.3%, 7% and 27%, the last mostly in a few cases. Cross-sections typically moved under twofold, but at worst by over 10⁵ (in Ge). By the later, fuller set of those repeats, about one in nine distances between the minima, and one in seven Huang–Rhys factors, moved by 10% or more. Searching 26 crossings in all coordinates changed their barriers by about 20% of their mean, and lowered 5 by over 0.1 eV. In a small cell, VASP's HSE06 repeated 172 sums of the two relaxation energies to 0.3% of their mean in the wider gaps, and to 0.5% in the narrower. In one more it ended in another electronic state, and was 55% higher. A barrier that rests on an extended curve is rough. Searching 47 defects again, with three times the random moves, found a state that was over 0.1 eV lower at 5 of their 154 stable charges (3%), all in oxides.", "definitions": "Q is the mass-weighted distance along the straight line from the higher charge's minimum (x = 0) to the lower's (x = 1). A charge's relaxation energy is its energy at the other's structure above its own minimum. Its phonon energy is from the cell's curvature along Q about that minimum, and its Huang–Rhys factor counts the phonons in its relaxation. A barrier on the curves is the least classical energy at which the two states meet, with the carrier at its band's edge. Tunnelling or a crossing off the line can make a real activation energy far lower, and a repulsive centre's field adds to it. Marcus's is (released − λ)²/4λ, for the mean relaxation energy λ, where the two are within twofold. A capture is inverted if it releases more than the final charge's relaxation energy. Light's energies are vertical ones, between the level and that band's edge. They're given where they lie in the gap and both charges keep the carrier on the defect, and don't show that it glows. A width is at half height, for a Gaussian. It takes one vibration along the line for all those in the cell, and so is narrower than they would give wherever soft and stiff ones both take part. A cross-section is for direct capture by many phonons alone, into one final structure, and is the coefficient over √(3kT/m), with the density-of-states mass. It leaves out capture through excited or hydrogen-like states, other vibrations, Auger capture and light, so a real one can be far larger. The carrier is taken to be in its band, though many oxides trap holes by themselves. A host's atom between the sites, with an empty site beside it, has sometimes just swung aside by about 1 Å, with its bonds whole. A small v is a vacancy.", "notes_with_values_in_HSE06_unless_they_name_another_method": ["Some of these results are doubtful; see the notes after them."], "band_gap_eV": {"HSE06": 0.79, "DD-r²SCAN": 0.7, "HISS": 1.06, "r²SCAN": 0.45}, "level_above_valence_band_eV": {"HSE06": 0.17, "DD-r²SCAN": 0.17, "HISS": 0.19, "r²SCAN": 0.11}, "distance_between_the_minima_u½Å": {"HSE06": 1.28, "DD-r²SCAN": 1.26, "HISS": 2.12, "r²SCAN": 1.0}, "longest_move_of_an_atom_Å": {"HSE06": 0.04, "DD-r²SCAN": 0.04, "HISS": 0.08, "r²SCAN": 0.03}, "states": [{"charge": 0, "net_spin_μB": 2, "structure_in_HSE06": "One Hg lies on a 4-fold site of Ge, with 4 Ge at 2.54 Å.", "relaxation_energy_eV": {"HSE06": 0.03, "DD-r²SCAN": 0.03, "HISS": 0.06, "r²SCAN": 0.02}, "phonon_energy_meV": {"HSE06": 13, "DD-r²SCAN": 13, "HISS": 9, "r²SCAN": 14}, "Huang_Rhys_factor": {"HSE06": 2.5, "DD-r²SCAN": 2.4, "HISS": 6.9, "r²SCAN": 1.6}}, {"charge": -1, "net_spin_μB": 1, "structure_in_HSE06": "One Hg lies on a 4-fold site of Ge, with 4 Ge at 2.50 to 2.56 Å.", "relaxation_energy_eV": {"HSE06": 0.04, "DD-r²SCAN": 0.04, "HISS": 0.08, "r²SCAN": 0.02}, "phonon_energy_meV": {"HSE06": 15, "DD-r²SCAN": 14, "HISS": 14, "r²SCAN": 15}, "Huang_Rhys_factor": {"HSE06": 2.9, "DD-r²SCAN": 2.6, "HISS": 5.7, "r²SCAN": 1.6}}], "electron_capture": {"reaction": "Hg_Ge(0) + e⁻ → Hg_Ge(-1)", "centre": "neutral", "energy_released_eV": {"HSE06": 0.63, "DD-r²SCAN": 0.53, "HISS": 0.87, "r²SCAN": 0.34}, "barrier_rests_on_an_extended_curve_in": "HSE06, DD-r²SCAN, HISS and r²SCAN", "barrier_on_the_curves_eV": {"HSE06": 1.56, "DD-r²SCAN": 1.26, "HISS": "over 2.5", "r²SCAN": "0.8 to over 2.5, by where the extension begins"}, "Marcus's_barrier_eV": {"HSE06": 2.3, "DD-r²SCAN": 1.89, "HISS": 2.25, "r²SCAN": 1.04}, "emitted_light_eV": {"HSE06": 0.58, "DD-r²SCAN": 0.5, "HISS": 0.79, "r²SCAN": 0.31}, "its_width_at_0_K_eV": {"HSE06": 0.06, "DD-r²SCAN": 0.05, "HISS": 0.07}, "absorbed_light_that_frees_the_carrier_eV": {"HSE06": 0.66, "DD-r²SCAN": 0.56, "HISS": 0.93, "r²SCAN": 0.36}, "doubts_on_the_cross_section": "In HSE06 the capture releases over three times its relaxation energy, where one vibration gives far too little, and other routes usually take over. The coupling along the line is very weak, as it is where symmetry forbids it, so other vibrations, or a band just past the edge, may carry the capture.", "direct_multiphonon_cross_section_at_300_K_cm²": {"HSE06": "under 1e-24", "DD-r²SCAN": "under 1e-24", "HISS": "under 1e-24"}, "in_HSE06": {"coupling_eV_per_u½Å": 0.0003, "coupling_taken_at": "Hg_Ge(-1)", "Sommerfeld_factor_at_300_K": 1.0}}, "hole_capture": {"reaction": "Hg_Ge(-1) + h⁺ → Hg_Ge(0)", "centre": "attractive", "energy_released_eV": {"HSE06": 0.17, "DD-r²SCAN": 0.17, "HISS": 0.19, "r²SCAN": 0.11}, "barrier_rests_on_an_extended_curve_in": "HSE06, DD-r²SCAN, HISS and r²SCAN", "barrier_on_the_curves_eV": {"HSE06": 0.16, "DD-r²SCAN": 0.2, "HISS": 0.04, "r²SCAN": 0.1}, "Marcus's_barrier_eV": {"HSE06": 0.11, "DD-r²SCAN": 0.14, "HISS": 0.05, "r²SCAN": 0.08}, "emitted_light_eV": {"HSE06": 0.13, "DD-r²SCAN": 0.14, "HISS": 0.13, "r²SCAN": 0.09}, "its_width_at_0_K_eV": {"HSE06": 0.05, "DD-r²SCAN": 0.04, "r²SCAN": 0.04}, "absorbed_light_that_frees_the_carrier_eV": {"HSE06": 0.21, "DD-r²SCAN": 0.21, "HISS": 0.27, "r²SCAN": 0.13}, "no_cross_section": "No usable electron–phonon coupling was obtained."}, "agreement_between_methods": {"the_level_lies": {"in the gap's lower half": "HSE06, DD-r²SCAN, HISS and r²SCAN"}, "the_lower_barrier_on_the_curves_is": {"the hole's": "HSE06, DD-r²SCAN and HISS"}, "the_electron's_capture_is": {"inverted": "HSE06, DD-r²SCAN, HISS and r²SCAN"}, "the_hole's_capture_is": {"inverted": "HSE06, DD-r²SCAN, HISS and r²SCAN"}, "range_of_λ_among_the_hybrids_as_percent_of_its_mean": 80}, "atoms_in_HSE06": {"orbital_that_takes_the_carrier": "By Löwdin's projections at x = 0.5 and one k-point, which can make like atoms differ, it has 17% on Ge3 (mostly p) and 6% on Ge2 (mostly p), and 27% on the half of the atoms that is furthest from the defect.", "bonds_and_near_distances_that_change_most_Å_from_0_to_-1": ["Ge3–Hg1 2.540 → 2.499", "Ge2–Hg1 2.540 → 2.513", "Ge4–Hg1 2.542 → 2.518", "Ge1–Hg1 2.540 → 2.558", "Ge6–Ge8 2.447 → 2.430", "Ge5–Ge7 2.446 → 2.431"], "columns": "atom | place at x = 0, in Å from the defect's middle | move to x = 1, in Å | moments at x = 0 and 1, in μB", "nearest_atoms": ["Hg1 | 0.00 0.00 0.00 | -0.03 0.01 -0.03 | 0.20 0.10", "Ge1 | 1.47 -1.47 1.47 | 0.00 0.02 -0.01 | 0.11 0.13", "Ge2 | -1.47 1.47 1.47 | 0.03 -0.01 0.01 | 0.11 0.04", "Ge3 | -1.47 -1.47 -1.47 | 0.02 -0.01 0.02 | 0.11 0.02", "Ge4 | 1.47 1.47 -1.47 | 0.02 -0.02 0.04 | 0.11 0.05", "Ge5 | -2.85 -2.85 -0.01 | -0.01 -0.01 -0.02 | 0.03 0.01", "Ge6 | -0.01 -2.85 -2.85 | -0.02 -0.01 -0.01 | 0.03 0.01", "Ge7 | -4.26 -4.26 -1.42 | -0.01 -0.01 0.00 | 0.02 0.00", "Ge8 | -1.42 -4.26 -4.26 | 0.00 -0.01 -0.01 | 0.02 0.00"]}, "curves_in_HSE06": {"columns": "x | Q in u½Å | the cell's energy in eV above its own minimum, of Hg_Ge(0) | of Hg_Ge(-1). Brackets mark a point that the curve leaves out, as one charge's electrons are changing their state there or before it, and a dash one that wasn't obtained.", "points": ["-8.95 | -11.49 | 2.593 | –", "-6.77 | -8.69 | 1.414 | –", "-4.79 | -6.16 | 0.664 | –", "-2.02 | -2.60 | 0.120 | (0.211)", "0.00 | 0.00 | 0.000 | 0.042", "0.25 | 0.32 | 0.002 | 0.024", "0.50 | 0.64 | 0.008 | 0.010", "0.75 | 0.96 | 0.019 | 0.003", "1.00 | 1.28 | 0.034 | 0.000", "2.82 | 3.63 | (0.269) | 0.140", "4.79 | 6.16 | – | 0.596", "6.81 | 8.74 | – | 1.404", "8.90 | 11.43 | – | 2.590"]}, "host_crystal": {"primitive_cell_Å": ["0.0000 2.8289 -2.8289", "-2.8285 -2.8288 0.0000", "0.0000 2.8289 2.8289"], "supercell_matrix": [[3, 6, 3], [3, 0, 3], [3, 0, -3]], "nearest_image_Å": 17, "means_over_directions_in_HSE06": {"optical_permittivity": 15.36, "static_permittivity": 15.4}, "masses_of_one_band_and_valley_in_HSE06": {"electron": {"density_of_states": 0.21, "harmonic_mean": 0.12}, "hole": {"density_of_states": 0.39, "harmonic_mean": 0.077}}}, "notes_on_the_results": {"notes_with_values_in_HSE06_unless_they_name_another_method": ["Hg_Ge(0) has parallel spins that are shared among several atoms, which a hybrid's single determinant may favour too much.", "In the search for starts Hg_Ge(0) had another spin within 0.1 eV, so its spin is undecided.", "In HSE06 and r²SCAN Hg_Ge(-1) has a partly filled level, so its values are less sure.", "In HSE06 part of the carrier's orbital lies far from the defect's middle, so its values may depend on the cell's size.", "In DD-r²SCAN and r²SCAN the carrier's orbital reaches across much of the cell, so its values may depend on the cell's size.", "In HISS and r²SCAN the carrier changes its orbital on the defect between the minima. The curves keep to one orbital, so barriers beyond that change are less sure.", "In HISS a second electron changes its orbital between the two states, so a real capture probably passes through an excited state.", "In r²SCAN the range of the electron's barrier includes an extension from a point at which two orbitals seem to mix, which tends to be too high."]}, "run_times": ["HSE06 relaxation and search for lower electronic states in our DFT code, 3 runs (216 atoms): 48 to 64 s each on one H200.", "HSE06 in our DFT code: both charges' relaxations, the points of both curves, and the searches for lower electronic states (216 atoms): 467 s on one H200.", "HSE06 relaxation of the perfect supercell, and band edges in the primitive cell, in our DFT code (216 atoms): 15 s on one H100.", "HSE06 electron–phonon couplings with the band edges in our DFT code (216 atoms): 348 s on one H200.", "DD-r²SCAN in our DFT code: both charges' relaxations, the points of both curves, and the searches for lower electronic states (216 atoms): 696 s on one H200.", "DD-r²SCAN relaxation of the perfect supercell, and band edges in the primitive cell, in our DFT code (216 atoms): 21 s on one H200.", "HISS in our DFT code: both charges' relaxations, the points of both curves, and the searches for lower electronic states (216 atoms): 613 s on one H200.", "HISS relaxation of the perfect supercell, and band edges in the primitive cell, in our DFT code (216 atoms): 36 s on one H200.", "r²SCAN in our DFT code: both charges' relaxations, the points of both curves, and the searches for lower electronic states (216 atoms): 2,608 s on 32 vCPUs (AMD EPYC).", "r²SCAN relaxation of the perfect supercell, and band edges in the primitive cell, in our DFT code (216 atoms): 46 s on 32 vCPUs (AMD EPYC)."]}